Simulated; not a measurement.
{"formula": "K2LiGaF6", "space_group": "Fm-3m", "property": "point defect", "of": {"defect": "Si on Ga's site"}, "method": {"name": "DD-RSH-CAM supercell at one k-point, with the atoms held where r²SCAN left them after a search in PBEsol, and corrected for its size", "program": "VASP 6.6.1, with our DFT code for the band gap and the permittivities, and pydefect 0.10.1 for the correction", "known_error": "Seventeen donors' levels were 0.19 eV from measured ones on average, but the six deeper than 0.1 eV were 0.4 off and the worst 1.7."}, "notes": ["Charges from +1 to −1 were calculated, in a supercell of 60 atoms whose images lie 9.7 Å apart. There, at one mean-value k-point, away from Γ, VASP relaxed ten defect structures with PBEsol, and then, with r²SCAN, the best at each charge that the defect held. A relaxation stops, often at its first step in the second functional, once it is predicted to gain under 4 meV more in the first or 8 meV in the second, and that gain is counted. One that runs out of steps may have up to 50 meV left. The size correction (after Kumagai and Oba) uses a static permittivity of 7.3.", "VASP then ran DD-RSH-CAM on four of the defect's structures and on the perfect cell, with the atoms held. Those are the states that were stable in r²SCAN or might become so, and the hybrid hasn't tested any other charge. The valence-band top is the perfect cell's highest level, moved by r²SCAN's step from its k-point to the true top, and the gap of 13.4 eV is DD-RSH-CAM's by our DFT code. DD-RSH-CAM's share of exact exchange falls from 100% at short range to 48% at long range, which is the inverse of the crystal's electronic permittivity, and is half way between at 0.3 Å.", "Only the nearest neighbours are listed, so longer bonds may be left out.", "The remaining notes are on the crystal's structure and ground state.", "The gap of a halide in r²SCAN is typically 25 to 35% too narrow, by our tests."], "caution": "Some of these results are doubtful; see the notes after them.", "structure": {"cell": {"a": 7.926}, "sites": [["K", "8c", 0.25, 0.25, 0.25], ["Li", "4a", 0, 0, 0], ["Ga", "4b", 0.5, 0.5, 0.5], ["F", "24e", 0.2604, 0, 0]], "relaxed_in": "r²SCAN", "starting_structure": "a calculated one from the Materials Project"}, "values": {"host_band_gap_eV": 13.44, "stable_charges": [1, 0, -1], "further_charges_may_be_stable": true, "transition_levels": [{"charges": "+1/0", "above_valence_band_eV": 11.8, "below_conduction_band_eV": 1.65}, {"charges": "0/-1", "above_valence_band_eV": 11.88, "below_conduction_band_eV": 1.57}]}, "ground_state": {"method": "r²SCAN", "program": "our DFT code", "energy_above_hull_meV_per_atom": 0, "magnetic_order": "none"}, "notes_on_the_results": {"notes": ["As the Fermi level rises through the gap, the defect's charge goes from +1 to 0, then −1. (+1/0) lies 11.80 eV above the valence-band top and 1.65 eV below the conduction-band bottom. (0/−1) lies 11.88 eV above the valence-band top and 1.57 eV below the conduction-band bottom.", "Counting from the valence-band top, the study from r²SCAN's energies, in HSE06's gap of 9.0 eV, has (+1/0) at 6.95 eV. That puts (+1/0) 2.08 eV below HSE06's conduction-band bottom. That study's energy at a charge of 0 isn't plain r²SCAN's, whose self-interaction tends to spread a carrier. The trapped electron's energy is taken from its orbital, as calculated in the same structure without that carrier. Not all of that study's levels are settled.", "At a charge of +1, it has 6 F at 1.71 Å, where Ga had 6 F at 1.90 Å. At a charge of 0, with one unpaired electron and 58% of the atoms' spin on one Ga, it has 6 F at 1.70 Å, where Ga had 6 F at 1.90 Å. At a charge of −1, it has 3 F at 1.82 to 1.92 Å, where Ga had 6 F at 1.90 Å (of which 3 F are now 2.31 to 2.49 Å away).", "At a charge of −1, DD-RSH-CAM leaves a force of 1.2 eV/Å, net of any in the perfect cell, on an atom, so that state might gain up to some tenths of an eV by relaxing. With self-interaction taken out, the study in r²SCAN traps an electron 2.08 eV from the conduction-band bottom, at a charge of 0. Methods can differ by half an eV or more on such a carrier, even on one structure.", "No starting structure put a second electron into the first one's distortion, so a state with two may lie lower than any here, which would deepen its level or add one.", "The charge 0 is stable by only 0.04 eV, which is within this method's error, so it may not be stable at all. In the study in r²SCAN, the last electron at a charge of −1 is bound hardly more deeply, if at all, than one that traps itself in the perfect crystal, which gains 1.52 eV with its self-interaction avoided. So it may belong or pass to the host, and that charge may not be stable. In our tests on seven alkali halides, DD-RSH-CAM's gap was within 0.45 eV of the measured one in five, and 0.8 and 1.3 eV too wide in the two fluorides. So this gap may be too wide, and levels may lie nearer one edge or both than is given."]}, "run_times": {"this_property": ["Our DFT code, r²SCAN DFPT permittivity and Born charges with their ground state (10 atoms, 4×4×4 k-mesh, further k-points of its own for the field's response): 14 s on 4 vCPUs (Intel Xeon).", "Our DFT code, RPA@r²SCAN dielectric matrix at one q-point with its ground state (10 atoms, 4 k-points, 1,117 empty bands, 150 eV screening cutoff): 13 s on 16 vCPUs (Intel Xeon).", "Our DFT code, DD-RSH-CAM single point (10 atoms, 4×4×4 k-mesh): 14 s on 16 vCPUs (Intel Xeon).", "Our DFT code, r²SCAN single point (10 atoms, 4×4×4 k-mesh): 4 s on 4 vCPUs (Intel Xeon 6975P-C).", "Our DFT code, HSE06 single point (10 atoms, 4×4×4 k-mesh): 14 s on 16 vCPUs (Intel Xeon).", "Our DFT code, r²SCAN single point with band energies (10 atoms, 5×5×5 k-mesh, bands at 4 k-points): 8 s on 4 vCPUs (Intel Xeon).", "Our DFT code, r²SCAN DFPT Γ-point phonons, permittivity and Born charges with their ground state (10 atoms, 4×4×4 k-mesh, further k-points of its own for the field's response): 56 s on 4 vCPUs (Intel Xeon).", "pydefect, finite-size charge corrections, 15 runs: 2 to 3 s each on 4 vCPUs, summing to 40 s.", "Its runs, timed or not, include those on the perfect crystal, and the semilocal search for the defect's structures."]}}